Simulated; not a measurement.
{"formula": "LiBeN", "space_group": "P2_1/c", "property": "point defect", "of": {"defect": "interstitial N"}, "method": {"name": "HSE06 supercell at one k-point, with the atoms held where r²SCAN left them after a search in PBEsol, and corrected for its size", "program": "VASP 6.6.1, with our DFT code for the band gap and the permittivities, and pydefect 0.10.1 for the correction"}, "notes": ["Charges from +3 to −3 were calculated, in a supercell of 96 atoms whose images lie 9.8 Å apart. There, at one mean-value k-point, away from Γ, VASP relaxed 24 defect structures with PBEsol, and then, with r²SCAN, the best at each charge that the defect held. A relaxation stops, often at its first step in the second functional, once it is predicted to gain under 4 meV more in the first or 8 meV in the second, and that gain is counted. One that runs out of steps may have up to 50 meV left. The size correction (after Kumagai and Oba) uses a static permittivity of 7.2 to 10.4 by axis.", "VASP then ran HSE06 on six of the defect's structures and on the perfect cell, with the atoms held. Those are the states that were stable in r²SCAN or might become so, and the hybrid hasn't tested any other charge. The valence-band top is the perfect cell's highest level, moved by r²SCAN's step from its k-point to the true top, and the gap of 3.9 eV is HSE06's by our DFT code.", "Each charge's spin was chosen at a k-point that splits degenerate levels, and in PBEsol unless another came close there, so a higher one may be the true one. Only its likeliest places were calculated, so a lower one may have been missed. Only the nearest neighbours are listed, so longer bonds may be left out.", "The remaining notes are on the crystal's structure and ground state.", "The gap in r²SCAN is typically 20 to 30% too narrow, by our tests."], "caution": "Some of these results are doubtful; see the notes after them.", "values": {"host_band_gap_eV": 3.9, "stable_charges": [1, 0, -1, -3], "transition_levels": [{"charges": "+1/0", "above_valence_band_eV": 0.96, "below_conduction_band_eV": 2.94}, {"charges": "0/-1", "above_valence_band_eV": 1.9, "below_conduction_band_eV": 1.99}, {"charges": "-1/-3", "above_valence_band_eV": 3.59, "below_conduction_band_eV": 0.31}]}, "structure": {"cell": {"a": 4.518, "b": 4.722, "c": 5.777, "beta": 125.09}, "sites": [["Li", "4e", 0.1763, 0.042, 0.4119], ["Be", "4e", 0.4189, 0.6073, 0.6071], ["N", "4e", 0.3482, 0.6958, 0.3001]], "relaxed_in": "r²SCAN", "starting_structure": "a measured one from the Crystallography Open Database"}, "ground_state": {"method": "r²SCAN", "program": "our DFT code", "energy_above_hull_meV_per_atom": 0, "magnetic_order": "none"}, "notes_on_the_results": {"notes": ["As the Fermi level rises through the gap, the defect's charge goes from +1 to 0, then −1, then −3. (+1/0) lies 0.96 eV above the valence-band top and 2.94 eV below the conduction-band bottom. (0/−1) lies 1.90 eV above the valence-band top and 1.99 eV below the conduction-band bottom. (−1/−3) lies 3.59 eV above the valence-band top and 0.31 eV below the conduction-band bottom. It takes more than one electron at once (negative U), and there the charge −2 lies 0.30 eV higher.", "Counting from the valence-band top, the study from r²SCAN's energies, in the same gap, has (+2/+1) at 0.16 eV; (+1/0) at 1.09 eV; (0/−1) at 2.00 eV; (−1/−3) at 3.63 eV.", "At a charge of −3, it has 3 Be at 1.62 to 1.74 Å and 4 Li at 1.90 to 2.06 Å, and one N atom has moved 0.7 Å away from it. At a charge of −1, it has 1 N at 1.55 Å and 2 Be at 1.57 to 1.74 Å. At a charge of 0, with one unpaired electron and 75% of the atoms' spin on two N, it has 1 N at 1.41 Å and 1 Be at 1.59 Å. At a charge of +1, with two unpaired electrons and 74% of the atoms' spin on two N, it has 1 N at 1.29 Å.", "At a charge of +2, HSE06 leaves a force of 1.1 eV/Å, net of any in the perfect cell, on an atom of a localised state that misses being stable by 0.11 eV, so that state might gain up to some tenths of an eV by relaxing.", "HSE06 often makes so wide a gap too narrow, by a few tenths of an eV or, in the widest, by over 2 eV, so levels may lie further from one edge or both than is given, and one just inside the true gap may be missed.", "The remaining notes are on the crystal's structure and ground state.", "Only estimates put some other structures of this formula higher, so one may still be lower. They rest partly on a stored DFT result in our DFT code's r²SCAN+rVV10, shifted by a fit to the scale of our DFT code's r²SCAN, and partly on structures that a learned potential relaxed, and DFT didn't."], "on_the_method": {"known_error": "This sort of defect wasn't checked systematically, but donors' levels deeper than 0.1 eV were 0.3 eV from measured ones on average, and anion vacancies' 0.5 eV."}}, "run_times": {"this_property": ["Our DFT code, r²SCAN single point (12 atoms, 90 k-points): 7 s on 4 vCPUs (AMD EPYC).", "Our DFT code, HSE06 single point with band energies (12 atoms, 48 k-points, bands at 1 k-point): 16 s on 16 vCPUs (AMD EPYC).", "Our DFT code, r²SCAN single point with band energies (12 atoms, 180 k-points, bands at 4 k-points): 7 s on 4 vCPUs (AMD EPYC).", "Our DFT code, r²SCAN DFPT Γ-point phonons, permittivity and Born charges with their ground state (12 atoms, 90 k-points, further k-points of its own for the field's response): 19 s on 16 vCPUs (AMD EPYC).", "pydefect, finite-size charge corrections, 33 runs: 2 to 3 s each on 4 vCPUs (AMD EPYC), summing to 76 s.", "Its runs, timed or not, include those on the perfect crystal, and the semilocal search for the defect's structures."]}}